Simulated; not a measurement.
{"formula": "Bi3SbTe6", "space_group": "R-3m", "property": "a dopant's or impurity's charge states, levels and formation energy", "of": {"defect": "F on Te's site", "site": ["Te", "3a", 0, 0, 0]}, "series": ["Guests on Te's site in Bi3SbTe6 (R-3m)", "F on Te's site in different crystals"], "results": {"r²SCAN+rVV10": {"method": {"name": "r²SCAN+rVV10 supercell at one k-point, searched from several starting structures in PBEsol, corrected for its size, and set against HSE06's band edges, with the energies of the states that are stable or nearly so from a larger supercell of 120 atoms at four k-points", "program": "VASP 6.6.1 for the supercells and the alignment of the band edges, and our DFT code for the host's permittivities, gap in HSE06 and competing phases, with our own scripts for the search, the relaxations and the size correction", "known_error": "As it's run here, 16 levels of single donors were 0.12 eV from measured ones on average, or 39% of their mean depth. It gave no value for 4 more, which may be the harder ones. For impurities of all sorts it missed our pass mark in Ge, since it lacked over a fifth of the levels and it often mistook the change from one guest to another: 29 levels were 24% of the gap off on average, and mostly too high. The tests of the method as it's run here weren't blind: the calculation, and our rules for which values count, were refined after results on those cases had been seen, though nothing was fitted to them. With earlier builds and no larger supercell, a blind test missed our pass mark on 20 donors, whose depths were 0.15 eV from measured ones on average (75% of the mean depth). Formation energies were checked only for 8 interstitial 3d metals in Si, and were 0.43 eV (16%) from measured ones on average, and mostly too low.", "formation_energies": "They are VASP's, all raised by 0.06 eV, which is our DFT code's difference from it on single points at a charge of +1, each with its own elements. That is because VASP's PAW files here are lighter."}, "values": {"host_band_gap_in_HSE06_eV": 0.7, "stable_charges": [1, -1], "transition_levels": [{"charges": "+1/-1", "above_valence_band_eV": 0.55, "below_conduction_band_eV": 0.15}], "formation_energy_with_fermi_level_at_valence_band_top_eV": {"+2": 1.62, "+1": 0.93, "0": 1.57, "-1": 2.02}, "formation_energy_with_fermi_level_in_mid_gap_eV": 1.27, "growth_for_these_energies": {"favours_the_defect": "most", "chemical_potentials_from_elements_at_0_K_eV": {"F": -3.45, "Te": -0.22}, "in_equilibrium_with": ["elemental Sb", "solid Sb₂Te₃ from the Materials Project", "solid Bi₂Te₃ from the Materials Project", "solid BiF₃ from the Materials Project"]}}, "bader_charges": {"method": "Bader's partition of r²SCAN+rVV10's density in our DFT code, on VASP's structures and spins, in units of e. They are usually much smaller than formal charges.", "by_the_cell's_charge": {"+1": {"guest": -0.81, "atom_that_it_replaces": -0.66, "nearest_neighbours": [{"element": "Bi", "count": 3, "mean_charge": 0.91, "in_the_perfect_crystal": 0.75}]}, "−1": {"guest": -0.82, "atom_that_it_replaces": -0.66, "nearest_neighbours": [{"element": "Bi", "count": 3, "mean_charge": 0.89, "in_the_perfect_crystal": 0.75}]}}}, "second_code": {"method": "Our DFT code repeated the stable states in r²SCAN+rVV10 as single points on VASP's structures and spins, with its own PAW files and its own energies of the elements. It then searched each for a lower electronic state, with the spin free and the atoms held. The structures, the band edges, any change in a larger supercell and any hydrogen-like estimate are taken from the first calculation, so those aren't checked.", "levels_above_valence_band": {"(+1/−1)": {"VASP_eV": 0.55, "dft_eV": 0.56, "difference_as_percent_of_the_gap": 1.3}}, "formation_energy_from_the_elements_in_mid_gap": {"VASP_eV": -2.02, "dft_eV": -1.96, "difference_as_percent": 2.9}, "search_by_charge": {"+1": "It found no state more than 0.05 eV lower.", "−1": "It found no state more than 0.05 eV lower."}}}, "HSE06": {"method": {"name": "HSE06 supercell at one k-point, with the atoms relaxed from where r²SCAN+rVV10 left them after a search in PBEsol, and corrected for its size, with r²SCAN+rVV10's changes of energy in a larger supercell of 120 atoms at four k-points", "program": "Our DFT code, after the semilocal runs in VASP 6.6.1, with our own scripts for the search, the relaxations and the size correction", "known_error": "As it's run here, 19 levels of single donors were 0.10 eV from measured ones on average, or 32% of their mean depth. It gave no value for 1 more, which may be the harder ones. For impurities of all sorts it missed our pass mark in Ge, since it lacked over a fifth of the levels and it often mistook the change from one guest to another: 30 levels were 24% of the gap off on average, and mostly too high. The tests of the method as it's run here weren't blind: the calculation, and our rules for which values count, were refined after results on those cases had been seen, though nothing was fitted to them. With an earlier build of VASP, no larger supercell and the atoms held, a blind test missed our pass mark on 20 donors, whose depths were 0.13 eV from measured ones on average (59% of the mean depth)."}, "values": {"host_band_gap_eV": 0.72, "stable_charges": [1, -1], "further_charges_may_be_stable": true, "transition_levels": [{"charges": "+1/-1", "above_valence_band_eV": 0.62, "below_conduction_band_eV": 0.1}]}}, "DD-RSH-CAM": {"method": {"name": "DD-RSH-CAM supercell at one k-point, with the atoms relaxed from where r²SCAN+rVV10 left them after a search in PBEsol, and corrected for its size, with r²SCAN+rVV10's changes of energy in a larger supercell of 120 atoms at four k-points", "program": "Our DFT code, after the semilocal runs in VASP 6.6.1, with our own scripts for the search, the relaxations and the size correction", "known_error": "As it's run here, 20 levels of single donors were 0.15 eV from measured ones on average, or 50% of their mean depth, and mostly too deep. For impurities of all sorts it missed our pass mark in Ge, since it lacked over a fifth of the levels and it often mistook the change from one guest to another: 30 levels were 23% of the gap off on average, and mostly too high. The tests of the method as it's run here weren't blind: the calculation, and our rules for which values count, were refined after results on those cases had been seen, though nothing was fitted to them. With an earlier build of VASP, no larger supercell and the atoms held, a blind test missed our pass mark on 17 donors, whose depths were 0.19 eV from measured ones on average (79% of the mean depth)."}, "values": {"host_band_gap_eV": 0.56, "stable_charges": [1, -1], "further_charges_may_be_stable": true, "transition_levels": [{"charges": "+1/-1", "above_valence_band_eV": 0.48, "below_conduction_band_eV": 0.08}]}}}, "agreement": "The functionals r²SCAN+rVV10, HSE06 and DD-RSH-CAM agree that this defect can turn positive (a donor level) or negative (an acceptor level), and that it is stable at a charge of +1 and −1. A level counts here however deep it is, and needn't dope the crystal. Further charges may be stable in HSE06 and DD-RSH-CAM. The one level that can be compared is (+1/−1): r²SCAN+rVV10, HSE06 and DD-RSH-CAM put it 79%, 86% and 86% of the way up their gaps, and differ by 7% of the gap. These results aren't independent: the hybrids start from r²SCAN+rVV10's structures and spins, or from each other's, and try no other charge, and r²SCAN+rVV10 takes HSE06's band edges.", "formation_energy_from_the_elements_in_mid_gap": {"about": "The guest comes from its element at 0 K, and any atom that it replaces returns to its own, so no compound limits their chemical potentials. The Fermi level is in the middle of HSE06's gap, and each method has its own lowest charge there. The elements have r²SCAN's structures and magnetic orders in each method, but for weak moments and moves worth under 0.05 eV, and any change that r²SCAN found in a larger supercell is added in each. Unless it's noted otherwise, the r²SCAN and rev-vdW-DF2 values are VASP's, shifted by our DFT code's difference from it on single points in r²SCAN. The HSE06 value comes from the same code and supercells as its levels, with no dispersion forces. The rev-vdW-DF2 value comes from single points in VASP on r²SCAN's structures and spins, at each charge within 0.5 eV of the lowest in r²SCAN. HSE06's and rev-vdW-DF2's formation energies haven't been checked against measurements.", "r²SCAN+rVV10": {"program": "VASP, shifted towards our DFT code", "charge": 1, "energy_eV": -1.96}, "HSE06": {"program": "our DFT code", "charge": 1, "energy_eV": -1.94, "by_charge_with_fermi_level_at_valence_band_top_eV": {"+1": -2.3, "−1": -1.06}}, "rev-vdW-DF2": {"program": "VASP, shifted towards our DFT code", "charge": 1, "energy_eV": -1.91}, "agreement": {"on_the_sign": "they agree", "spread_eV": 0.05, "spread_as_percent_of_the_mean_size": 3}}, "explaining_quantities": {"about": "These are for the first supercell, and the charges that came out stable, except those whose energy is only an estimate. Each functional relaxes from the last one's structure, and stops once it's predicted to gain under 8 meV more (16 in r²SCAN, after its first step), so distances may be a few hundredths of an Å off its own minimum, or still the last one's. One k-point can split bonds that should be equal, by as much as 6% for a soft centre in a narrow gap, and so a splitting of that size doesn't show a real distortion. A guest's move off its site may be false too. Orbitals are Kohn–Sham ones at the supercell's one k-point, which misses the band edges, and count from that functional's own valence-band top with no correction for the cell's charge, so they aren't transition levels. The nearest atoms needn't all be bonded.", "host_band_edges_on_r²SCAN+rVV10's_structure_with_the_mean_potentials_aligned": {"r²SCAN+rVV10": {"valence_band_top_eV": 0.0, "conduction_band_bottom_eV": 0.53}, "HSE06": {"valence_band_top_eV": -0.16, "conduction_band_bottom_eV": 0.54}}, "host_static_permittivity_in_r²SCAN_principal_values": [25.4, 127.7, 127.7], "r²SCAN+rVV10": {"moments_and_shares": "within VASP's atomic spheres", "nearest_atoms_of_the_replaced_atom_Å": {"Bi": [3.25, 3.25, 3.26, 3.26, 3.26, 3.26]}, "by_charge": {"+1": {"nearest_atoms_Å": {"Bi": [2.48, 2.56, 2.65], "Te": [3.68, 3.73, 3.76]}, "guest_off_its_site_Å": 1.21, "largest_move_of_a_host_atom_Å": 0.17, "the_cell's_moment_μB": 0, "highest_filled_orbital": {"eV": -0.39, "percent_on_the_guest": 0}, "lowest_empty_orbital": {"eV": 0.75, "percent_on_the_guest": 1}}, "-1": {"nearest_atoms_Å": {"Bi": [2.55, 2.55, 2.56], "Te": [3.66, 3.67, 3.67]}, "guest_off_its_site_Å": 1.3, "largest_move_of_a_host_atom_Å": 0.53, "the_cell's_moment_μB": 0, "highest_filled_orbital": {"eV": -0.1, "percent_on_the_guest": 1}, "lowest_empty_orbital": {"eV": 0.88, "percent_on_the_guest": 0}}}}, "HSE06": {"moments_and_shares": "Hirshfeld's and Voronoi's, in our DFT code", "nearest_atoms_of_the_replaced_atom_Å": {"Bi": [3.24, 3.24, 3.26, 3.26, 3.26, 3.26]}, "by_charge": {"+1": {"nearest_atoms_Å": {"Bi": [2.49, 2.58, 2.66], "Te": [3.68, 3.71, 3.75]}, "guest_off_its_site_Å": 1.2, "largest_move_of_a_host_atom_Å": 0.17, "the_cell's_moment_μB": 0, "highest_filled_orbital": {"eV": -0.35, "percent_on_the_guest": 0}, "lowest_empty_orbital": {"eV": 1.11, "percent_on_the_guest": 4}}, "-1": {"nearest_atoms_Å": {"Bi": [2.56, 2.57, 2.57], "Te": [3.63, 3.65, 3.65]}, "guest_off_its_site_Å": 1.31, "largest_move_of_a_host_atom_Å": 0.56, "the_cell's_moment_μB": 0, "highest_filled_orbital": {"eV": -0.1, "percent_on_the_guest": 2}, "lowest_empty_orbital": {"eV": 1.16, "percent_on_the_guest": 1}}}}, "DD-RSH-CAM": {"moments_and_shares": "Hirshfeld's and Voronoi's, in our DFT code", "nearest_atoms_of_the_replaced_atom_Å": {"Bi": [3.25, 3.25, 3.26, 3.26, 3.26, 3.26]}, "by_charge": {"+1": {"nearest_atoms_Å": {"Bi": [2.47, 2.56, 2.64], "Te": [3.67, 3.71, 3.74]}, "guest_off_its_site_Å": 1.24, "largest_move_of_a_host_atom_Å": 0.17, "the_cell's_moment_μB": 0, "highest_filled_orbital": {"eV": -0.41, "percent_on_the_guest": 0}, "lowest_empty_orbital": {"eV": 0.91, "percent_on_the_guest": 4}}, "-1": {"nearest_atoms_Å": {"Bi": [2.55, 2.55, 2.56], "Te": [3.63, 3.64, 3.64]}, "guest_off_its_site_Å": 1.34, "largest_move_of_a_host_atom_Å": 0.51, "the_cell's_moment_μB": 0, "highest_filled_orbital": {"eV": -0.1, "percent_on_the_guest": 2}, "lowest_empty_orbital": {"eV": 0.99, "percent_on_the_guest": 1}}}}}, "structure": {"host": {"relaxed_in": "r²SCAN+rVV10", "relaxed_by": "our DFT code", "cell": {"a": 8.738, "c": 31.27}, "sites": [["Bi", "18h", 0.1658, 0.8342, 0.7317], ["Sb", "6c", 0, 0, 0.3973], ["Te", "3a", 0, 0, 0], ["Te", "6c", 0, 0, 0.2124], ["Te", "9e", 0.5, 0, 0], ["Te", "18h", 0.162, 0.838, 0.5479]], "starting_structure": "an ordered model of a disordered alloy, made by putting other elements into a structure from the Materials Project or the Crystallography Open Database and relaxing it with the learned potential PET-OMat"}, "defect_in_r²SCAN+rVV10": {"supercell_vectors_Å": [[-4.369, -2.523, -10.423], [8.738, 5.045, -10.423], [0.0, -15.135, 0.0]], "the_16_nearest_atoms_from_the_guest_by_charge_Å": {"+1": [["Bi", -2.01, -1.11, -0.92], ["Bi", 2.12, -1.12, -0.91], ["Bi", 0.05, 2.49, -0.91], ["Te", 0.03, -2.57, -2.63], ["Te", -2.25, 1.39, -2.63], ["Te", 2.32, 1.38, -2.62], ["Bi", 0.01, -2.52, 3.36], ["Bi", -2.22, 1.34, 3.36], ["Bi", 2.26, 1.36, 3.41], ["Te", -2.11, -3.66, 1.21], ["Te", 2.18, -3.66, 1.21], ["Te", -4.26, 0.07, 1.22], ["Te", 4.34, 0.08, 1.21], ["Te", -2.12, 3.8, 1.22], ["Te", 2.2, 3.79, 1.21], ["Sb", 0.05, -4.99, -0.8]], "-1": [["Bi", -2.09, 1.2, 0.82], ["Bi", -0.01, -2.41, 0.82], ["Bi", 2.1, 1.21, 0.82], ["Te", -2.27, -1.31, 2.55], ["Te", 0.02, 2.66, 2.53], ["Te", 2.31, -1.31, 2.53], ["Bi", 1.8, -0.95, -3.26], ["Bi", 0.08, 2.07, -3.28], ["Bi", -2.05, -1.18, -3.47], ["Te", 2.16, -3.67, -1.32], ["Te", -2.1, 3.71, -1.32], ["Te", -4.28, 0.0, -1.3], ["Te", -2.14, -3.7, -1.3], ["Te", 4.29, 0.0, -1.32], ["Te", 2.14, 3.71, -1.32], ["Sb", 4.38, -2.55, 0.73]]}}}, "notes": {"on all the methods": ["Charges from +3 to −1 were calculated, in a supercell of 60 atoms whose images lie 11.6 Å apart. There, at one mean-value k-point, away from Γ, VASP relaxed 111 defect structures with PBEsol, and then, with r²SCAN+rVV10, the best at each charge that the defect held. A relaxation stops, often at its first step in the second functional, once it is predicted to gain under 4 meV more in the first or 8 meV in the second (16 after its first step), and that gain is counted. One that runs out of steps may have up to 50 meV left. The size correction (after Kumagai and Oba) uses a static permittivity of 25 to 128 by axis. Of the structures in PBEsol, 28 began from random distortions on the reported site, at charges of +1, 0 and −1. Where PBEsol left other forms near the best there, the lowest few were relaxed in r²SCAN+rVV10 too. Last, six in PBEsol began from the best structure of a nearby charge. That stage found no clearly lower state that is counted. Each of three sites of Te had its own search through the charges. The numbers here are for the site Te1, on which the defect costs least in r²SCAN+rVV10, to within 0.05 eV, at a charge of −1. Of the four sites that Te has, only three were calculated.", "The levels on the other sites are only for information, and are from r²SCAN+rVV10's energies in the first supercell, counted from HSE06's valence-band top. On Te2 it costs 0.04 eV less in mid-gap, and has (+1/−1) at 0.64 eV. On Te3 it costs 0.01 eV more in mid-gap, and has (+1/−1) at 0.56 eV.", "Only the nearest neighbours are listed, so longer bonds may be left out.", "An element's sites are numbered in the order in which the structure lists them.", "Every value leaves out spin–orbit coupling, which in r²SCAN+rVV10 narrows the host's gap by 0.46 eV (84%).", "The host was relaxed with its symmetry kept. On a coarser k-mesh that both codes took, VASP's gap with the supercell's PAW files differs from our DFT code's in HSE06 by −0.063 eV (−9.0%), and in DD-RSH-CAM by −0.051 eV (−9.0%). The conduction-band bottom is set by our DFT code's gap, so depths below it from VASP's cells would change by as much against VASP's own.", "DD-RSH-CAM's share of exact exchange comes from the electronic permittivity in r²SCAN, and wasn't made self-consistent. Fitted to the screening in the random-phase approximation on r²SCAN's bands, its inverse range is 1.16 Å⁻¹.", "Spin–orbit coupling closes the host's gap in r²SCAN, or nearly does, and may invert its bands, so that gap's change may understate how far the edges move.", "The search can still miss a lower structure. In 91 settled defects of a random sample, twelve further random starting structures at each charge that they held lowered the least energy at some Fermi level by over 0.1 eV in 11, in r²SCAN's first supercell. The median of those falls was 0.4 eV (17% of the gap), and the largest 1.9 eV. Counting unstable charges too, 27 of 424 states fell by over 0.1 eV. This record's values include no such further random structures.", "To scale any error here, 0.1 eV is 14% of this crystal's gap in HSE06. The tests and other runs of ours that the methods' notes cite mostly used earlier builds of the programs."], "on r²SCAN+rVV10": ["Aligned by the mean electrostatic potential, HSE06's valence-band top lies 0.16 eV below r²SCAN+rVV10's, and its conduction-band bottom level with r²SCAN+rVV10's, whose gap is 0.53 eV with the supercell's settings. Unless it is said below, a deep level stays put while those edges move, so its depth changes by that edge's shift.", "With r²SCAN+rVV10, VASP also relaxed the states that are stable or nearly so in a larger supercell, of 120 atoms whose images lie 16.9 Å apart, and corrected them likewise. That changed their energies by −0.15 eV at +1, −0.21 eV at 0 and −0.15 eV at −1. In that cell they and the perfect crystal were last relaxed with four k-points in place of one, which by itself changed their energies by up to 0.14 eV. The results include those changes, while the structures and the relaxation that follows a capture are the first cell's. Any other charge takes the change of the nearest one that was repeated. Counting from the valence-band top, the first cell alone gave (+1/−1) at 0.55 eV. A still larger cell might move the formation energy by up to as much again, either way.", "The level (+1/−1) takes more than one electron at once (negative U), and there the charge 0 lies 0.10 eV higher.", "At a charge of +1, it has 3 Bi at 2.48 to 2.65 Å, where Te had 6 Bi at 3.25 Å (of which 3 Bi are now 4.20 to 4.31 Å away), and lies 1.2 Å off the site. At a charge of −1, it has 3 Bi at 2.55 Å, where Te had 6 Bi at 3.25 Å (of which 3 Bi are now 3.85 to 4.20 Å away), and lies 1.3 Å off the site.", "These energies put the crystal 1 meV per atom above its competing phases of other formulas, which is within the functional's error, so it is taken as level with them, which narrows the chemical potentials' range or fixes them.", "At a charge of −1 the defect can capture a hole from the valence-band top, which frees 0.45 eV. Its luminescence isn't settled, since with the atoms held the charge of 0 didn't stay on the defect, so these numbers are only for information. The atoms then move, by 7.5 amu^½ Å in mass-weighted distance, and give 0.33 eV to phonons, so the emission peaks at 0.12 eV. Of that relaxation, 0.02 eV is the correction for the cell's size, mostly for the ions' polarisation beyond it. The motion and its forces are only those within the cell. By the forces that set off that motion, the phonons' mean energy is 8 meV, and so the Huang–Rhys factor is 40. That makes the band 0.12 eV wide at half its height in the cold, and 0.31 eV at 300 K. The two states' parabolas cross 0.01 eV up, which is the classical barrier to capture without light. Any error in HSE06's gap passes into these energies. This capture is at the level (0/−1), 0.45 eV above the valence-band top and 0.25 eV below the conduction-band bottom. That isn't among the levels above, since the state at a charge of 0 misses being stable by 0.10 eV where it comes nearest. In that state, with one unpaired electron and 73% of the atoms' spin on three Bi and three Te, it has 3 Bi at 2.55 Å, where Te had 6 Bi at 3.25 Å (of which 3 Bi are now 4.09 to 4.18 Å away), and lies 1.3 Å off the site.", "These numbers aren't settled, and are only for information. With the Fermi level at the valence-band top, the formation energy came out at 1.99 eV at a charge of +3.", "F₂ is taken as no richer than at 1000 K and 1 bar, and all else is at 0 K.", "At a charge of +2, where it isn't stable, the last carriers may be the band's own, which only so small a cell holds near the defect.", "The chemical potentials rest on energies at 0 K in r²SCAN+rVV10, by our DFT code, of the elements, the host and any competing phases, each relaxed within its symmetry and searched for lower magnetic states in small cells. Those phases were picked from lists of known and predicted crystals by earlier calculations and learned potentials' estimates, so one may have been missed. Unmeasured cells that seem to be only the host with a little of the guest weren't counted."], "on HSE06": ["Our DFT code then relaxed the perfect cell and five of the defect's structures in HSE06, on the same lattice but without dispersion forces. The perfect cell's atoms moved by up to 0.04 Å, which gained 0.05 eV, and the defect's structures were given the same moves beforehand. The valence-band top and the gap of 0.72 eV are HSE06's by our DFT code for the crystal's own cell, whose atoms were relaxed likewise, but on a k-mesh and with its symmetry kept. That widened the gap by 0.02 eV.", "At each structure's end our DFT code searched for a lower electronic state, with the net spin free. The atoms were held in that search, so it can miss a state that is lower only once they have moved. For the states that count it found none more than 0.03 eV lower.", "With r²SCAN+rVV10, VASP also relaxed the states that are stable or nearly so in a larger supercell, of 120 atoms whose images lie 16.9 Å apart, and corrected them likewise. That changed their energies by −0.15 eV at +1, −0.21 eV at 0 and −0.15 eV at −1. In that cell they and the perfect crystal were last relaxed with four k-points in place of one, which by itself changed their energies by up to 0.14 eV. HSE06 wasn't run in that cell, and its energies at those charges are given the same changes. Any other charge takes the change of the nearest one that was repeated.", "As the Fermi level rises through the gap, the defect's charge goes from +1 to −1. (+1/−1) lies 0.62 eV above the valence-band top and 0.10 eV below the conduction-band bottom. It takes more than one electron at once, but there the charge 0 lies 0.10 eV higher by a hydrogen-like estimate, so near that a negative U isn't shown.", "Counting from the valence-band top, the study from r²SCAN+rVV10's energies, in HSE06's gap of 0.70 eV on r²SCAN's structure, has (+1/−1) at 0.55 eV.", "At a charge of +1, it has 3 Bi at 2.49 to 2.66 Å, where Te had 6 Bi at 3.24 Å (of which 3 Bi are now 4.20 to 4.30 Å away), and lies 1.2 Å off the site. At a charge of −1, it has 3 Bi at 2.57 Å, where Te had 6 Bi at 3.24 Å (of which 3 Bi are now 3.85 to 4.26 Å away), and lies 1.3 Å off the site.", "At a charge of +3 it can rearrange, but the best such structure that was found misses being stable by 0.53 eV where it comes nearest: it has 3 Bi at 2.51 to 2.71 Å, where Te had 6 Bi at 3.24 Å (of which 3 Bi are now 4.13 to 4.54 Å away), and lies 1.3 Å off the site.", "In HSE06 some of the charge is in a band at a charge of +2, so that state is left out.", "The defect's own relaxation in HSE06 gained 0.06 eV at +3, 0.02 eV at +1, 0.01 eV at 0 and 0.04 eV at −1.", "The level (+1/−1) lies so near the conduction-band bottom that the charge −1 may not be stable."], "on DD-RSH-CAM": ["Our DFT code then relaxed the perfect cell and five of the defect's structures in DD-RSH-CAM, on the same lattice but without dispersion forces. The perfect cell's atoms moved by up to 0.02 Å, which gained 0.01 eV, and the defect's structures were given the same moves beforehand. The valence-band top and the gap of 0.56 eV are DD-RSH-CAM's by our DFT code for the crystal's own cell, whose atoms were relaxed likewise, but on a k-mesh and with its symmetry kept. That hardly changed the gap. DD-RSH-CAM's share of exact exchange falls from 100% at short range to 4% at long range, which is the inverse of the crystal's electronic permittivity, and is half way between at 0.4 Å.", "At each structure's end our DFT code searched for a lower electronic state, with the net spin free. The atoms were held in that search, so it can miss a state that is lower only once they have moved. For the states that count it found none more than 0.03 eV lower.", "With r²SCAN+rVV10, VASP also relaxed the states that are stable or nearly so in a larger supercell, of 120 atoms whose images lie 16.9 Å apart, and corrected them likewise. That changed their energies by −0.15 eV at +1, −0.21 eV at 0 and −0.15 eV at −1. In that cell they and the perfect crystal were last relaxed with four k-points in place of one, which by itself changed their energies by up to 0.14 eV. DD-RSH-CAM wasn't run in that cell, and its energies at those charges are given the same changes. Any other charge takes the change of the nearest one that was repeated.", "As the Fermi level rises through the gap, the defect's charge goes from +1 to −1. (+1/−1) lies 0.48 eV above the valence-band top and 0.08 eV below the conduction-band bottom. It takes more than one electron at once, but there the charge 0 lies 0.08 eV higher by a hydrogen-like estimate, so near that a negative U isn't shown.", "Counting from the valence-band top, the study from r²SCAN+rVV10's energies, in HSE06's gap of 0.7 eV, has (+1/−1) at 0.55 eV. That puts (+1/−1) 0.15 eV below HSE06's conduction-band bottom.", "At a charge of +1, it has 3 Bi at 2.47 to 2.64 Å, where Te had 6 Bi at 3.25 Å (of which 3 Bi are now 4.24 to 4.34 Å away), and lies 1.2 Å off the site. At a charge of −1, it has 3 Bi at 2.55 Å, where Te had 6 Bi at 3.25 Å (of which 3 Bi are now 3.90 to 4.26 Å away), and lies 1.3 Å off the site.", "In DD-RSH-CAM some of the charge is in a band at a charge of +2, so that state is left out.", "The defect's own relaxation in DD-RSH-CAM gained 0.05 eV at +3, 0.01 eV at +1, 0.01 eV at 0 and 0.01 eV at −1.", "The level (+1/−1) lies so near the conduction-band bottom that the charge −1 may not be stable."]}, "run_times": ["HSE06 single point, with a search for lower states, in our DFT code (60 atoms): 933 s on 8 vCPUs (AMD EPYC).", "HSE06 relaxation, with a search for lower states, in our DFT code, 6 runs (60 atoms): 992 to 2,424 s each on 8 vCPUs (AMD EPYC, Intel Xeon).", "HSE06 band edges of the host in our DFT code, 2 runs (20 atoms): 53 to 81 s each on 16 vCPUs (AMD EPYC).", "HSE06 relaxation of the host's own cell in our DFT code (20 atoms): 63 s on 8 vCPUs (AMD EPYC).", "DD-RSH-CAM single point, with a search for lower states, in our DFT code (60 atoms): 1,123 s on 8 vCPUs (AMD EPYC).", "DD-RSH-CAM relaxation, with a search for lower states, in our DFT code, 6 runs (60 atoms): 1,314 to 3,318 s each on 8 vCPUs (AMD EPYC, Intel Xeon).", "DD-RSH-CAM band edges of the host in our DFT code, 2 runs (20 atoms): 98 to 122 s each on 16 vCPUs (AMD EPYC).", "DD-RSH-CAM relaxation of the host's own cell in our DFT code (20 atoms): 223 s on 8 vCPUs (Intel Xeon).", "HSE06 single point of a reference in our DFT code, 2 runs (2 to 3 atoms): 5 to 43 s each on 8 vCPUs (AMD EPYC).", "r²SCAN+rVV10 single point, with a search for lower states, in our DFT code, 3 runs (60 atoms): 122 to 404 s each on 8 vCPUs (AMD EPYC, Intel Xeon).", "r²SCAN+rVV10 single point of a reference in our DFT code, 2 runs (2 to 3 atoms): 4 to 8 s each on 8 vCPUs (AMD EPYC)."]}